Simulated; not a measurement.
{"formula": "Ag2ZnPdF6", "space_group": "P2_1/c", "property": "electric field gradients and quadrupole couplings", "method": {"name": "r²SCAN", "program": "dft", "known_error": "In our tests on 74 crystals, 83 quadrupole couplings of various elements lay typically 10% from the measured ones, and within 25% four times in five, though small ones can be far off."}, "notes": ["The gradients are for atoms at rest. Vzz is the tensor's principal value of largest size. A coupling is the size of eQVzz/h, for the isotope's tabulated quadrupole moment Q (Stone, IAEA, INDC(NDS)-0833, 2021). A site's number counts its element's sites in the structure's order.", "The remaining notes are on the crystal's structure and ground state.", "r²SCAN puts Cu's and Ag's filled d levels too high, so such a compound's gap is typically 1 to 2 eV too narrow, and can close."], "values": {"sites": {"Ag": {"Vzz_1e21_V_per_m2": 5.51, "asymmetry": 0.67}, "Zn": {"Vzz_1e21_V_per_m2": -6.61, "asymmetry": 0.07, "Vzz_axis": "towards a neighbouring F", "isotope": "67Zn", "quadrupole_coupling_size_MHz": 19.5, "highest_NQR_line_MHz": 5.85}, "Pd": {"Vzz_1e21_V_per_m2": null}, "F1": {"Vzz_1e21_V_per_m2": 12.9, "asymmetry": 0.24}, "F2": {"Vzz_1e21_V_per_m2": 14.3, "asymmetry": 0.27}, "F3": {"Vzz_1e21_V_per_m2": 7.53, "asymmetry": 0.45}}}, "structure": {"cell": {"a": 4.825, "b": 5.543, "c": 10.47, "beta": 106.77}, "sites": [["Ag", "4e", 0.231, 0.0365, 0.7203], ["Zn", "2a", 0, 0, 0], ["Pd", "2d", 0.5, 0, 0.5], ["F", "4e", 0.1675, 0.2128, 0.419], ["F", "4e", 0.2408, 0.7322, 0.4194], ["F", "4e", 0.2797, 0.0247, 0.1732]], "relaxed_in": "r²SCAN", "starting_structure": "a calculated one from the Alexandria database"}, "ground_state": {"method": "r²SCAN", "program": "dft", "energy_above_hull_meV_per_atom": 16, "magnetic_order": "none"}, "notes_on_the_results": {"notes": ["In 10²¹ V/m², Vzz comes out as −24.7 (asymmetry 0.07) at Pd. That isn't given as a value, since it's what is left of large parts that cancel, on which our codes have disagreed.", "Among the atoms of Zn, Vzz lies along 2 different directions."]}, "run_times": {"this_property": ["r²SCAN single point with electric field gradients (20 atoms, 144 k-points): 13 s on 16 vCPUs (AMD EPYC)."]}}